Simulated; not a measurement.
{"formula": "Sc3Pd2Al", "space_group": "P4/mmm", "property": "optical response and colour of a metal", "method": {"name": "r²SCAN", "program": "dft", "known_error": "In our tests on 21 metals, its reflectance near 633 nm missed the measured one by 4 percentage points in the median, but by 19 to 28 in copper, TiN and AuAl₂, and in an earlier test by 38 in VN."}, "notes": ["The spectrum is that of independent particles, without local fields or spin–orbit coupling. The free electrons' damping isn't calculated, but taken as 0.1 eV. The transitions between bands are smeared by 0.1 eV, and their lifetimes, which would smooth peaks and dips, are left out.", "A reflectance is a flat surface's at normal incidence, and the colour is that of its mirror reflection in daylight. They and ε are means over polarisations. The film is free-standing and has that mean ε, and the sunlight is AM1.5G. The sphere is far smaller than the wavelength, and a value for a range is a mean over photon energy.", "The lowest plasmon is taken as the first energy at which ε₁ rises through zero with an ε₂ under 2, or under 5 if that zero is sharp. The strongest peak of energy loss can lie far higher. Over 8 eV ε₁ often grazes zero, so the plasmon can be many eV wide, and another zero could have counted. Its energy hasn't been tested against measurement."], "values": {"unscreened_plasma_energy_of_free_electrons_eV": 4.59, "least_unscreened_plasma_energy_over_polarisations_eV": 3.4, "polarisation_of_plasmon_and_onset": "across c", "lowest_plasmon_eV": 12.14, "interband_onset_eV": null, "reflectance_percent": {"450 nm": 38, "550 nm": 49, "633 nm": 53, "650 nm": 54}, "permittivity_at_633_nm": {"ε1": -3.5, "ε2": 13}, "interband_ε2": {"0.5 eV": 51, "0.75 eV": 43, "1 eV": 26, "1.25 eV": 19, "1.5 eV": 17, "2 eV": 13, "3 eV": 7.4, "5 eV": 12}, "plasmonic_quality_−ε1/ε2_at_633_nm": 0.27, "colour_CIELAB": {"L*": 76, "a*": -2, "b*": 11, "C*": 11}, "sunlight_absorbed_by_an_opaque_piece_percent": 42, "daylight_through_a_10_nm_film_percent": 36, "width_of_hyperbolic_range_eV": 0.0, "absorption_of_a_small_sphere_in_water_um2_per_um3": {"400 to 700 nm": 25, "700 to 1350 nm": 7.1}, "mean_interband_ε2_from_800_to_2500_nm": 29}, "structure": {"cell": {"a": 3.324, "c": 9.999}, "sites": [["Sc", "1a", 0, 0, 0], ["Sc", "2g", 0, 0, 0.3229], ["Pd", "2h", 0.5, 0.5, 0.1672], ["Al", "1d", 0.5, 0.5, 0.5]], "relaxed_in": "r²SCAN", "starting_structure": "a calculated one from the Alexandria database"}, "ground_state": {"method": "r²SCAN", "program": "dft", "energy_above_hull_meV_per_atom": 22, "magnetic_order": "none"}, "notes_on_the_results": {"notes": ["The free electrons' plasma energy is 4.59 eV (5.1 across c and 3.4 along c). The plasmon is given for light polarised across c, where the crystal conducts best. That polarisation's ε₁ first rises through zero at 2.79 eV, but with an ε₂ of 7.6 that is too damped to count as a plasmon. The lowest zero that is sharp, or has little loss, is the plasmon at 12.14 eV.", "Up to 8 eV, the mean ε₂ of the transitions between bands has a local peak of 13 at 4.7 eV. For light polarised across c, the ε₂ of the transitions between bands is already over 1 at 0.3 eV, the lowest energy that is looked at, so no onset is given. A clear window, in which it stays under 1 just above the plasmon, is looked for only where the plasmon lies under 5 eV.", "At 633 nm, depending on the polarisation, it reflects 51% across c and 57% along c, a contrast of 5 points by the unrounded values.", "Between 0.5 and 5 eV, a small sphere of it in water absorbs with its most prominent peak at 2.72 eV, where its cross-section for each volume is 33 μm² per μm³ and ε is −0.40 + 7.4i for the polarisation that absorbs most. By 5 eV that cross-section has risen further, to 43. The sphere's plasmon needs ε₁ near −3.5 and a small ε₂."]}, "run_times": {"this_property": ["r²SCAN single point with independent-particle optics (6 atoms, 486 k-points, 97 bands, k·p interpolation between the k-points): 43 s on 4 vCPUs (AMD EPYC)."]}}